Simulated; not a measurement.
{"formula": "SrY3Se4", "space_group": "Cmmm", "property": "optical response and colour of a metal", "method": {"name": "r²SCAN+rVV10", "program": "dft", "known_error": "In our tests on 21 metals, its reflectance near 633 nm missed the measured one by 4 percentage points in the median, but by 19 to 28 in copper, TiN and AuAl₂, and in an earlier test by 38 in VN."}, "notes": ["The spectrum is that of independent particles, without local fields or spin–orbit coupling. The free electrons' damping isn't calculated, but taken as 0.1 eV. The transitions between bands are smeared by 0.1 eV, and their lifetimes, which would smooth peaks and dips, are left out.", "A reflectance is a flat surface's at normal incidence, and the colour is that of its mirror reflection in daylight. They and ε are means over polarisations. The film is free-standing and has that mean ε, and the sunlight is AM1.5G. The sphere is far smaller than the wavelength, and a value for a range is a mean over photon energy. The dip is the lowest clear local minimum from 390 to 750 nm, and its place is only rough.", "The lowest plasmon is taken as the first energy at which ε₁ rises through zero with an ε₂ under 2, or under 5 if that zero is sharp. The strongest peak of energy loss can lie far higher."], "values": {"unscreened_plasma_energy_of_free_electrons_eV": 4.81, "least_unscreened_plasma_energy_over_polarisations_eV": 4.63, "polarisation_of_plasmon_and_onset": "none, as they are those of the mean ε", "lowest_plasmon_eV": 2.38, "interband_onset_eV": null, "width_of_clear_window_above_plasmon_eV": 0.0, "reflectance_percent": {"450 nm": 5, "550 nm": 34, "633 nm": 61, "650 nm": 65}, "permittivity_at_633_nm": {"ε1": -2.7, "ε2": 1.7}, "dip_in_reflectance": {"wavelength_nm": 460, "reflectance_percent": 5}, "interband_ε2": {"0.5 eV": 33, "0.75 eV": 9.2, "1 eV": 3.4, "1.25 eV": 2.0, "1.5 eV": 1.6, "2 eV": 1.4, "3 eV": 0.8, "5 eV": 6.1}, "plasmonic_quality_−ε1/ε2_at_633_nm": 1.6, "colour_CIELAB": {"L*": 66, "a*": 19, "b*": 64, "C*": 67}, "sunlight_absorbed_by_an_opaque_piece_percent": 38, "daylight_through_a_10_nm_film_percent": 85, "width_of_hyperbolic_range_eV": 0.0, "absorption_of_a_small_sphere_in_water_um2_per_um3": {"400 to 700 nm": 38, "700 to 1350 nm": 14}, "mean_interband_ε2_from_800_to_2500_nm": 6.9}, "structure": {"cell": {"a": 8.295, "b": 11.689, "c": 4.113}, "sites": [["Sr", "2a", 0, 0, 0], ["Y", "2b", 0.5, 0, 0], ["Y", "4f", 0.25, 0.25, 0.5], ["Se", "4h", 0.2611, 0, 0.5], ["Se", "4i", 0, 0.255, 0]], "relaxed_in": "r²SCAN+rVV10", "starting_structure": "a calculated one from the Alexandria database"}, "ground_state": {"method": "r²SCAN+rVV10", "program": "dft", "energy_above_hull_meV_per_atom": 31, "magnetic_order": "none"}, "notes_on_the_results": {"notes": ["The free electrons' plasma energy is 4.81 eV (4.7 along a, 4.6 along b and 5.1 along c). With the transitions between bands, the lowest plasmon lies at 2.38 eV, where the mean ε₁ rises through zero and ε₂, with the free electrons' part, is 1.2. By axis, the lowest plasmons are: 2.38 eV along a, 2.39 eV along b and 2.39 eV along c.", "Up to 8 eV, the mean ε₂ of the transitions between bands has a local peak of 7.6 at 6.1 eV. It is already over 1 at 0.3 eV, the lowest energy that is looked at, so no onset is given. But it falls under 1 higher up. Counting only energies below 5 eV, it stays there longest from 2.55 eV, and that stretch ends at 3.44 eV. It is over 1 at the plasmon, so no clear window, in which it would stay under 1, opens there.", "At 633 nm, depending on the polarisation, it reflects 57% along a, 63% along b and 64% along c, a contrast of 7 points.", "Between 0.5 and 5 eV, a small sphere of it in water absorbs with its most prominent peak at 1.88 eV, where its cross-section for each volume is 113 μm² per μm³ and ε is −3.5 + 1.7i for the polarisation that absorbs most. The sphere's plasmon needs ε₁ near −3.5 and a small ε₂.", "From 7.55 eV to 7.76 eV, ε₁ is negative for one polarisation and positive for another. But to count as hyperbolic it has to be larger in size than ε₂ in both, and no such range is 0.05 eV wide. Within that stretch it comes nearest at 7.64 eV, where ε is 0.33 + 6.6i along a, 0.19 + 6.6i along b and −0.35 + 7.0i along c."]}, "run_times": {"this_property": ["r²SCAN+rVV10 single point with independent-particle optics (8 atoms, 324 k-points, 131 bands, k·p interpolation between the k-points): 2.2 min on 4 vCPUs (AMD EPYC)."]}}